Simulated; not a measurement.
{"formula": "BaSn2S3", "space_group": "P2_1/m", "property": "Seebeck coefficient against doping and temperature", "of": {"carriers": "holes"}, "method": {"name": "Boltzmann equation at a constant relaxation time, on r²SCAN's bands with spin–orbit coupling and without rVV10", "program": "The DFT code and BoltzTraP2 26.3.1", "known_error": "In our only tests with gaps over 1 eV in r²SCAN, on three oxides and TiCoSb, whose gaps reach 2.2 eV, it fell short of all 14 measured coefficients, typically by a third. Our checks add no k-points between the lines that a note describes, so a value can occasionally be off by several times what they show, above all where many bands cross near an edge, as in a supercell."}, "notes": ["Each mass is that of one parabolic band with as many holes and the same conductivity or Seebeck coefficient.", "The values without an axis are for grains of all orientations side by side. In so low a symmetry the axes are the conductivity's principal ones, which are found anew at each doping and temperature.", "While one sign of carrier conducts, the coefficient depends on how the relaxation time changes with energy, and not on its length. The second set of values has scattering in proportion to the density of states, which in doped crystals missed measurements by more, nearly always falling short, and sometimes had the wrong sign.", "The highest power factor is sought among the dopings of 10¹⁷ to 10²¹ per cm³ that give the coefficient the carriers' own sign, and leave the Fermi level within 0.5 eV of the gap.", "Doping only moves the Fermi level in the static crystal's bands, which is crude at 10²¹ per cm³. Phonon drag and polarons are left out, and whether the crystal can be so doped or so heated isn't calculated.", "The remaining notes are on the crystal's structure and ground state.", "The gap in r²SCAN+rVV10 is typically 20 to 30% too narrow, by our tests."], "caution": "The crystal's structure or ground state is in some doubt; see the notes after the results.", "structure": {"cell": {"a": 6.162, "b": 13.522, "c": 11.844, "beta": 100.9}, "sites": [["Ba", "2e", 0.1207, 0.25, 0.476], ["Ba", "4f", 0.2067, 0.0782, 0.871], ["Sn", "2e", 0.6169, 0.25, 0.7933], ["Sn", "2e", 0.8427, 0.25, 0.1009], ["Sn", "4f", 0.2212, 0.5511, 0.4488], ["Sn", "4f", 0.4547, 0.1142, 0.2266], ["S", "2e", 0.2484, 0.25, 0.0701], ["S", "2e", 0.5725, 0.25, 0.3785], ["S", "2e", 0.9597, 0.25, 0.7174], ["S", "4f", 0.0876, 0.0792, 0.2897], ["S", "4f", 0.2576, 0.6069, 0.0505], ["S", "4f", 0.408, 0.0714, 0.6138]], "relaxed_in": "r²SCAN+rVV10", "starting_structure": "a measured one from the Crystallography Open Database"}, "values": {"net_doping_per_cm3": [1e+18, 1e+19, 1e+20, 1e+21], "seebeck_coefficient_microvolt_per_K": {"300 K": [474, 279, 109, 12], "600 K": [560, 363, 174, 34], "900 K": [611, 413, 220, 59]}, "seebeck_coefficient_with_scattering_by_density_of_states_microvolt_per_K": {"300 K": [419, 227, 69, -28], "600 K": [504, 307, 119, -32], "900 K": [552, 354, 160, -13]}, "seebeck_coefficient_by_axis_microvolt_per_K": {"best conducting": {"300 K": [471, 276, 111, 8], "600 K": [565, 367, 179, null], "900 K": [614, 416, 222, null]}, "second": {"300 K": [477, 282, 104, 10], "600 K": [550, 352, 161, 27], "900 K": [597, 399, 205, 53]}, "third": {"300 K": [473, 280, 120, 32], "600 K": [582, 385, 201, 63], "900 K": [644, 447, 255, 90]}}, "conductivity_over_relaxation_time_1e18_per_ohm_m_s": {"300 K": [0.038, 0.38, 3.5, 14], "600 K": [0.032, 0.32, 2.9, 13], "900 K": [0.024, 0.24, 2.2, 12]}, "conductivity_over_relaxation_time_by_axis_1e18_per_ohm_m_s": {"best conducting": {"300 K": [0.052, 0.52, 4.8, 23], "600 K": [0.044, 0.44, 4.1, 20], "900 K": [0.034, 0.34, 3.2, 17]}, "second": {"300 K": [0.051, 0.51, 4.7, 13], "600 K": [0.042, 0.41, 3.7, 13], "900 K": [0.03, 0.3, 2.7, 12]}, "third": {"300 K": [0.012, 0.11, 1.1, 7.0], "600 K": [0.01, 0.1, 1.0, 6.8], "900 K": [0.0091, 0.09, 0.87, 6.1]}}, "undoped_seebeck_coefficient_microvolt_per_K": {"900 K": -92}, "undoped_seebeck_coefficient_with_scattering_by_density_of_states_microvolt_per_K": {"900 K": 71}, "undoped_seebeck_coefficient_by_axis_microvolt_per_K": {"best conducting": {"900 K": -642}, "second": {"900 K": 711}, "third": {"900 K": 744}}, "undoped_conductivity_over_relaxation_time_1e18_per_ohm_m_s": {"900 K": 0.00046}, "undoped_conductivity_over_relaxation_time_by_axis_1e18_per_ohm_m_s": {"best conducting": {"900 K": 0.00082}, "second": {"900 K": 0.00035}, "third": {"900 K": 0.00021}}, "undoped_carriers_of_each_sign_per_cm3": {"900 K": 8600000000000000.0}, "fermi_level_below_the_valence_band_top_eV": {"300 K": [-0.08, -0.01, 0.08, 0.3], "600 K": [-0.21, -0.09, 0.05, 0.28], "900 K": [-0.38, -0.2, -0.01, 0.25]}, "conductivity_mass_in_electron_masses": {"300 K": [0.74, 0.74, 0.8, 2.0], "600 K": [0.88, 0.89, 0.97, 2.1], "900 K": [1.2, 1.2, 1.3, 2.4]}, "seebeck_mass_in_electron_masses": {"300 K": [0.86, 0.86, 0.86, null], "600 K": [0.84, 0.84, 0.82, 0.56], "900 K": [0.83, 0.83, 0.82, 0.67]}, "highest_power_factor_over_relaxation_time_1e10_W_per_m_K2_s": {"300 K": 4.4, "600 K": 8.8, "900 K": 11}, "doping_at_that_power_factor_per_cm3": {"300 K": 6e+19, "600 K": 1e+20, "900 K": 2e+20}, "seebeck_coefficient_at_that_power_factor_microvolt_per_K": {"300 K": 144, "600 K": 171, "900 K": 180}, "gap_of_these_bands_eV": 1.54}, "ground_state": {"method": "r²SCAN+rVV10", "program": "dft", "energy_above_hull_meV_per_atom": 0, "magnetic_order": "none"}, "notes_on_the_results": {"notes": ["The bands have a gap of 1.54 eV, against a gap of 1.55 eV without spin–orbit coupling.", "The sums count the calculated bands' states within 1.2 eV of the band edges, with BoltzTraP2's limit on the Fermi function's argument (fd._FD_XMAX) set to 60. For the second set, our script finds the mean squared velocity at each energy in bins of 0.005 meV, on up to eight randomly shifted k-meshes.", "BoltzTraP2 interpolated the bands from 294 k-points that symmetry leaves distinct, and misses further points near the edges by about 3 meV. The crystal's lattice planes lie up to 13.5 Å apart, so each k-point near a band edge was put on a line of 12 across the zone, at right angles to those planes. As a check, the sums were repeated with lines of half as many, and with a Fourier series that is smoother from one line to the next, each time with other random shifts. That changes the given tables of Seebeck coefficients and conductivities by 5% or less, with a coefficient's size taken as at least 86 μV/K and at most 500. Any that it changes by over 5%, or doesn't give, is null, as is an axis's coefficient wherever its conductivity is. So is any mass or power factor that rests on one, or itself changes by over 10%, or whose best doping isn't settled.", "The undoped values hang on the gap, and the coefficient above all on the assumption that electrons and holes have the same relaxation time. At 900 K the two sets disagree even in its sign, so the bands alone don't settle it. At 900 K they hold only for a perfect crystal, since a real one's defects can outnumber so few carriers. At 300 and 600 K so few carriers cross the gap that they aren't given.", "The remaining notes are on the crystal's structure and ground state.", "Learned potentials relaxed some other structures of this formula and put them higher, and DFT didn't calculate them, so one may still be lower."]}, "run_times": {"this_property": ["r²SCAN single point (36 atoms, 12 k-points): 25 s on 4 vCPUs (AMD EPYC).", "r²SCAN single point (36 atoms, 54 k-points): 19 s on 16 vCPUs (AMD EPYC).", "r²SCAN single point with band energies, 2 runs (36 atoms, 12 k-points): 23 s (bands at 25 k-points) and 42 s (bands at 48 k-points) on 16 vCPUs (AMD EPYC).", "r²SCAN+SOC single point with band energies, 3 runs (36 atoms, 12 k-points): from 97 s (bands at 20 k-points) to 5.8 min (bands at 80 k-points) on 16 vCPUs (Intel Xeon), summing to 12 min.", "r²SCAN+SOC single point with band energies (36 atoms, 12 k-points, bands at 114 k-points): 15 min on 16 vCPUs (Intel Xeon).", "BoltzTraP2, band interpolation and Boltzmann transport, 3 runs (36 atoms, 23 bands): from 11 s (225 irreducible k-points) to 12 s (294 irreducible k-points) on 4 vCPUs (AMD EPYC), summing to 34 s.", "Together these used 7.4 vCPU-hours."]}}